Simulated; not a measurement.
{"formula": "SnO", "space_group": "Pbcm", "property": "Bader charges", "method": {"name": "r²SCAN+rVV10, with Bader's analysis of the density", "program": "our DFT code", "known_error": "In our tests on over 100 crystals, our DFT code's and VASP's mean charges of an element differed by 0.01 e in the median, and by about 0.3 e at most, in perchlorates, where our DFT code's match a calculation with all the electrons."}, "notes": ["A Bader charge is not an oxidation state: in a salt it's usually smaller, and in an alloy it also counts how the atoms share the space.", "Our own script averages the atoms' charges, and gives any maximum of the density on a bond between two like atoms of a non-metal or metalloid to those atoms.", "The values leave out spin–orbit coupling.", "The remaining notes are on the crystal's structure and ground state.", "The gap in r²SCAN+rVV10 is typically 20 to 30% too narrow, by our tests."], "caution": "The crystal's structure or ground state is in some doubt; see the notes after the results.", "values": {"mean_charges_e": {"Sn": 1.34, "O": -1.34}, "mean_basin_volumes_Å3": {"Sn": 22.6, "O": 12.9}}, "structure": {"cell": {"a": 5.86, "b": 5.486, "c": 4.41}, "sites": [["Sn", "4d", 0.2262, 0.0174, 0.25], ["O", "4d", 0.1175, 0.3929, 0.25]], "relaxed_in": "r²SCAN+rVV10", "starting_structure": "a calculated one from the Open Quantum Materials Database"}, "ground_state": {"method": "r²SCAN+rVV10", "program": "our DFT code", "energy_above_hull_meV_per_atom": 90, "magnetic_order": "none"}, "notes_on_the_results": {"notes": ["The remaining notes are on the crystal's structure and ground state.", "Another structure of this formula, a measured one (COD 1100021) in space group P4/nmm, lies 51 meV per atom below the crystal."]}, "run_times": {"this_property": ["Our DFT code, r²SCAN+rVV10 single point with Bader charges (8 atoms, 280 k-points): 13 s on 4 vCPUs (AMD EPYC)."]}}